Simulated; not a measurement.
{"guest": "Ge", "face": "TaSi₂(10-12)", "about": "Ge in place of Ta, from the face inwards. That bears on whether it gathers at the face of a growing film of TaSi2, or is buried in it. The face was cut from the crystal with a = 4.80, c = 6.59 Å, with Si outermost.", "method": "Plane-wave PAW DFT in VASP 6.6.1, with its usual datasets at 450 eV. rev-vdW-DF2 made the structures, from the proposals of the learned potential PET-MAD. RPBE, BEEF-vdW and r²SCAN+rVV10 are single points on those, with all lengths scaled to each one's own lattice. The face is an ideal one, in a small cell with no other defect, and energies are electronic unless they say otherwise. The slab is Ta24Si52, 10.2 Å thick with its lowest 24 atoms held, in a cell of 1.02 nm² by 23.9 Å. Its k-mesh is 2×2 shifted for structures and 4×3 shifted for energies, which are extrapolated from a Gaussian smearing of 0.2 eV, and have a dipole correction. The slab's runs have no spin, and each state was tested for a magnet from one start in rev-vdW-DF2. As the clean slab relaxed, an atom moved by 0.37 Å from the ideal cut. Against rev-vdW-DF2's, lengths are +0.6% in RPBE, +0.0% in BEEF-vdW, -0.5% in r²SCAN+rVV10. The guest is counted from solid Ge, and the atom that it replaces from solid Ta, which needn't be in equilibrium with this compound.", "search": "One Ta atom was replaced in each of 4 of its planes. At each site, PET-MAD relaxed 32 starts up to 1.5 Å off the site, and DFT the lowest one or two that stayed within 2.4 Å of it and left the other atoms on theirs. Any structure in which whole planes of the film had slid was set aside, even if lower, since these values are for the unfaulted film. The guest may be lower between the atoms, on top of the face, or where a neighbour has filled the site, none of which is sought here, and nor is any barrier.", "known_errors": ["Our check against measurements, mostly quoted ones, had only lone atoms in pure metals, with no halogen and only two on a lattice site. It added the interstitials' zero-point energies. For the deepest H's energy against the enthalpy of solution in the bulk, in 14 cases (H), rev-vdW-DF2 was off by a mean 0.11 eV (24% of their mean size), and by 21% in the changes between them, which met our mark. The first figure is 42% in RPBE, 52% in BEEF-vdW and 23% in r²SCAN+rVV10. For the face's state against the deepest, beside the enthalpy of segregation, in 15 cases (C, S, Si and H), rev-vdW-DF2 was off by a mean 0.29 eV (23% of their mean size), and by 56% in the changes between them, which missed our mark. The first figure is 25% in RPBE, 25% in BEEF-vdW and 30% in r²SCAN+rVV10. Those on a lattice site were off by 0.70 eV (50%) and 0.75 eV (79%), against measurements that we had marked beforehand as weak.", "In random samples, the differences between a case's states and tops moved by a mean 0.01 eV (1% of their mean size) and at most 0.10 eV, in 174 cases, with two more k-points each way in rev-vdW-DF2. Lone atoms' formation energies then moved by a mean 0.01 eV (1% of their mean size) and at most 0.14 eV, in 171 cases. The Bader charges' grid wasn't tested.", "Our DFT code, a second code with its own datasets, differed on the energies between states and tops by a mean 0.02 eV (1% of their mean size) and at most 0.14 eV, in 122 cases, and in r²SCAN+rVV10 by a mean 0.02 eV (1% of their mean size) and at most 0.15 eV, in 122 cases. It didn't repeat the formation energies.", "On lattice sites, a larger slab moved those differences in rev-vdW-DF2 by a mean 0.11 eV (13% of their mean size) and at most 0.53 eV, in 18 cases, and the formation energies by a mean 0.09 eV (5% of their mean size) and at most 0.59 eV, in 20 cases.", "Between the atoms, a larger slab moved those differences in rev-vdW-DF2 by a mean 0.08 eV (4% of their mean size) and at most 0.37 eV, in 9 cases, and the formation energies by a mean 0.05 eV (4% of their mean size) and at most 0.20 eV, in 9 cases.", "With three times the starts, on the same potential, 1 of 119 states and 1 of 15 tops were new or over 0.05 eV lower."], "sites": [{"site_under_the_outermost_atoms_Å": 0.8, "the_guest_lies": "beside or over the vacancy, rather than in it", "formation_energy_eV": {"rev-vdW-DF2": 2.01, "RPBE": 2.08, "BEEF-vdW": 2.03, "r²SCAN+rVV10": 2.35, "range": "0.34 eV, 16% of their mean size", "signs": "agree"}, "energy_over_that_at_4.2_Å_eV": {"rev-vdW-DF2": -2.27, "RPBE": -2.22, "BEEF-vdW": -2.46, "r²SCAN+rVV10": -2.45, "range": "0.24 eV, 10% of their mean size", "signs": "agree"}, "in_rev-vdW-DF2": {"move_off_the_site_Å": 1.36, "height_over_the_clean_face's_outermost_atoms_Å": -0.02, "nearest_neighbours_Å": {"Si": [2.64, 2.66, 2.79, 3.17], "Ta": [2.8]}, "bader_charge_e": 0.04, "largest_move_of_a_film_atom_Å": 1.31, "it_and_its_neighbours_Å": "Ge 0.00 0.00 -0.02; Si -1.48 1.63 -1.48; Si -2.24 -1.40 0.22; Si -0.12 -0.26 -2.80; Ta -0.21 -2.50 -1.24; Si 2.13 -1.29 -1.98"}}, {"site_under_the_outermost_atoms_Å": 1.2, "the_guest_lies": "beside or over the vacancy, rather than in it", "formation_energy_eV": {"rev-vdW-DF2": 1.91, "RPBE": 2.01, "BEEF-vdW": 1.99, "r²SCAN+rVV10": 2.31, "range": "0.40 eV, 19% of their mean size", "signs": "agree"}, "energy_over_that_at_4.2_Å_eV": {"rev-vdW-DF2": -2.37, "RPBE": -2.29, "BEEF-vdW": -2.5, "r²SCAN+rVV10": -2.49, "range": "0.21 eV, 9% of their mean size", "signs": "agree"}, "in_rev-vdW-DF2": {"move_off_the_site_Å": 2.16, "height_over_the_clean_face's_outermost_atoms_Å": 0.2, "nearest_neighbours_Å": {"Si": [2.39, 2.73, 2.76], "Ta": [2.66]}, "bader_charge_e": -0.1, "largest_move_of_a_film_atom_Å": 1.07, "it_and_its_neighbours_Å": "Ge 0.00 0.00 0.20; Si -2.25 0.56 -0.39; Ta 1.45 -1.42 -1.52; Si -0.88 -0.23 -2.37; Si -1.02 -2.40 -0.68"}}, {"site_under_the_outermost_atoms_Å": 3.3, "the_guest_lies": "in the site", "formation_energy_eV": {"rev-vdW-DF2": 3.92, "RPBE": 3.96, "BEEF-vdW": 4.13, "r²SCAN+rVV10": 4.39, "range": "0.47 eV, 11% of their mean size", "signs": "agree"}, "energy_over_that_at_4.2_Å_eV": {"rev-vdW-DF2": -0.36, "RPBE": -0.34, "BEEF-vdW": -0.37, "r²SCAN+rVV10": -0.41, "range": "0.07 eV, 19% of their mean size", "signs": "agree"}, "in_rev-vdW-DF2": {"move_off_the_site_Å": 0.66, "height_over_the_clean_face's_outermost_atoms_Å": -3.16, "nearest_neighbours_Å": {"Si": [2.5, 2.51, 2.52, 2.56, 2.81, 2.81, 2.84, 3.03], "Ta": [2.83, 2.88]}, "bader_charge_e": -0.22, "largest_move_of_a_film_atom_Å": 0.33, "it_and_its_neighbours_Å": "Ge 0.00 0.00 -3.16; Si 0.68 0.51 -0.82; Si -2.13 -1.01 -2.30; Si -0.54 -0.59 -5.55; Si -1.88 1.42 -4.15; Si 1.78 -1.64 -4.60; Si 0.58 -1.99 -1.26; Ta -0.60 -2.71 -3.72; Si 0.64 2.63 -2.30; Ta -1.83 1.53 -1.55; Si 0.62 2.34 -4.99"}}, {"site_under_the_outermost_atoms_Å": 4.2, "the_guest_lies": "in the site", "formation_energy_eV": {"rev-vdW-DF2": 4.28, "RPBE": 4.3, "BEEF-vdW": 4.5, "r²SCAN+rVV10": 4.8, "range": "0.52 eV, 12% of their mean size", "signs": "agree"}, "in_rev-vdW-DF2": {"move_off_the_site_Å": 0.65, "height_over_the_clean_face's_outermost_atoms_Å": -3.84, "nearest_neighbours_Å": {"Si": [2.52, 2.56, 2.61, 2.68, 2.75, 2.77, 2.91, 2.96], "Ta": [2.75, 2.98]}, "bader_charge_e": -0.15, "largest_move_of_a_film_atom_Å": 0.4, "it_and_its_neighbours_Å": "Ge 0.00 0.00 -3.84; Si 2.24 -0.91 -3.16; Si -0.56 -2.18 -5.06; Si 0.68 2.33 -2.88; Si 1.94 1.41 -5.03; Ta 0.80 0.11 -1.21; Si -1.60 1.21 -1.96; Si -0.39 -2.04 -2.01; Si -0.52 -0.04 -6.71; Si -2.81 -0.78 -3.34; Ta 1.91 -1.11 -5.85"}}], "doubts": ["Some of these results are doubtful; see the notes after them."], "notes_on_the_results": {"doubts": ["The state at 0.8 Å has one of the film's atoms 1.3 Å off its site, so its energy includes that rearrangement.", "The state at 3.3 Å isn't the lowest that was found. A structure with one of the film's atoms moved by over 1.5 Å lies 0.53 eV lower, in rev-vdW-DF2 on the structures' mesh, and such structures weren't sought for themselves."]}, "run_times": ["rev-vdW-DF2 single points on a crystal at several volumes in VASP, 3 runs (1 to 9 atoms): 398 to 756 s each on 16 vCPUs (AMD EPYC).", "RPBE single points on a crystal at several volumes in VASP, 3 runs (1 to 9 atoms): 25 to 119 s each on 16 vCPUs (AMD EPYC).", "BEEF-vdW single points on a crystal at several volumes in VASP, 3 runs (1 to 9 atoms): 386 to 758 s each on 16 vCPUs (AMD EPYC).", "r²SCAN+rVV10 single points on a crystal at several volumes in VASP, 3 runs (1 to 9 atoms): 97 to 454 s each on 16 vCPUs (AMD EPYC).", "a search with the learned potential PET-MAD, 5 runs (76 atoms): 63 to 107 s each on 16 vCPUs (AMD EPYC).", "rev-vdW-DF2 relaxation of a slab in VASP, with the learned potential PET-MAD choosing the steps, 11 runs (76 atoms): 374 to 1,738 s each on 16 vCPUs (AMD EPYC, Intel Xeon).", "rev-vdW-DF2 single point on a slab in VASP, with Bader's charges by critic2, 6 runs (76 atoms): 428 to 700 s each on 16 vCPUs (AMD EPYC, Intel Xeon).", "RPBE, BEEF-vdW and r²SCAN+rVV10 single points on a slab in VASP, 5 runs (76 atoms): 1,869 to 3,401 s each on 16 vCPUs (AMD EPYC, Intel Xeon).", "rev-vdW-DF2 test for spin in VASP, 5 runs (76 atoms): 598 to 925 s each on 16 vCPUs (AMD EPYC, Intel Xeon)."]}